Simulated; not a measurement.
{"formula": "KYb(SO4)2", "space_group": "P-1", "property": "electric field gradients and quadrupole couplings", "method": {"name": "r²SCAN", "program": "dft", "known_error": "In our tests on 74 crystals, none a known magnet or with a U, 83 quadrupole couplings lay typically 10% from the measured ones, but small ones can be far off, and in four salts with nearly degenerate d orbitals Fe's Mössbauer splittings were mostly 1.6 to 3 times too large."}, "notes": ["The gradients are for atoms at rest. Vzz is the tensor's principal value of largest size. A coupling is the size of eQVzz/h, for the isotope's tabulated quadrupole moment Q (Stone, IAEA, INDC(NDS)-0833, 2021). A site's number counts its element's sites in the structure's order.", "Spin–orbit coupling is left out, which can move the gradients at and beside Yb. In our tests it moved some heavy elements' by next to nothing, and Bi's in Bi₂Se₃ by over half.", "The gradients are those of the magnetic state, whose order, uneven filling of the orbitals or slight distortion can give a site a gradient or an asymmetry that the structure's symmetry forbids. Where it makes a site's atoms differ, the largest is given. An NQR line leaves out the hyperfine field of that order, which would split it.", "The remaining notes are on the crystal's structure and ground state.", "r²SCAN binds trivalent Yb too weakly, by about 0.6 eV for each Yb atom beyond its usual error, and divalent YbCl₂ by 0.4, in our tests against measurement. It also puts Yb's filled 4f levels too high, which narrows the gap of a compound of divalent Yb or closes it.", "Beside the open 4f shell of trivalent Ce, Eu or Yb, the gap in r²SCAN usually opens at the 4f levels, and was 4 to 8 times too narrow in our tests on five oxides.", "r²SCAN can choose the wrong magnetic order, or give one to a crystal that really has none."], "caution": "Some of these results are doubtful; see the notes after them.", "values": {"sites": {"K": {"Vzz_1e21_V_per_m2": -2.07, "asymmetry": 0.87, "Vzz_axis": "towards a neighbouring O", "isotope": "39K", "quadrupole_coupling_size_MHz": 3.02, "highest_NQR_line_MHz": 1.69}, "Yb": {"Vzz_1e21_V_per_m2": null}, "S1": {"Vzz_1e21_V_per_m2": -0.45, "asymmetry": 0.56, "isotope": "33S", "quadrupole_coupling_size_MHz": 0.75, "highest_NQR_line_MHz": 0.394}, "S2": {"Vzz_1e21_V_per_m2": -1.04, "asymmetry": 0.33, "isotope": "33S", "quadrupole_coupling_size_MHz": 1.75, "highest_NQR_line_MHz": 0.892}, "O1": {"Vzz_1e21_V_per_m2": 12.8, "asymmetry": 0.13, "isotope": "17O", "quadrupole_coupling_size_MHz": 7.94, "highest_NQR_line_MHz": 2.37}, "O2": {"Vzz_1e21_V_per_m2": 13.9, "asymmetry": 0.13, "isotope": "17O", "quadrupole_coupling_size_MHz": 8.6, "highest_NQR_line_MHz": 2.57}, "O3": {"Vzz_1e21_V_per_m2": 12.7, "asymmetry": 0.22, "isotope": "17O", "quadrupole_coupling_size_MHz": 7.87, "highest_NQR_line_MHz": 2.34}, "O4": {"Vzz_1e21_V_per_m2": 14.1, "asymmetry": 0.08, "isotope": "17O", "quadrupole_coupling_size_MHz": 8.72, "highest_NQR_line_MHz": 2.61}, "O5": {"Vzz_1e21_V_per_m2": 13.8, "asymmetry": 0.06, "isotope": "17O", "quadrupole_coupling_size_MHz": 8.54, "highest_NQR_line_MHz": 2.56}, "O6": {"Vzz_1e21_V_per_m2": 13.6, "asymmetry": 0.14, "isotope": "17O", "quadrupole_coupling_size_MHz": 8.42, "highest_NQR_line_MHz": 2.52}, "O7": {"Vzz_1e21_V_per_m2": 13.6, "asymmetry": 0.19, "isotope": "17O", "quadrupole_coupling_size_MHz": 8.39, "highest_NQR_line_MHz": 2.5}, "O8": {"Vzz_1e21_V_per_m2": 13.9, "asymmetry": 0.15, "isotope": "17O", "quadrupole_coupling_size_MHz": 8.63, "highest_NQR_line_MHz": 2.58}}}, "structure": {"cell": {"a": 5.41, "b": 6.777, "c": 8.646, "alpha": 98.14, "beta": 93.23, "gamma": 89.09}, "sites": [["K", "2i", 0.2595, 0.3358, 0.2935], ["Yb", "2i", 0.2114, 0.1963, 0.7731], ["S", "2i", 0.2532, 0.8229, 0.4331], ["S", "2i", 0.2566, 0.7278, 0.9493], ["O", "2i", 0.039, 0.6852, 0.4266], ["O", "2i", 0.0792, 0.6883, 0.0647], ["O", "2i", 0.1744, 0.9673, 0.327], ["O", "2i", 0.1926, 0.9183, 0.894], ["O", "2i", 0.244, 0.5655, 0.8159], ["O", "2i", 0.312, 0.9187, 0.5936], ["O", "2i", 0.4735, 0.7068, 0.3762], ["O", "2i", 0.4892, 0.2625, 0.9773]], "relaxed_in": "r²SCAN", "starting_structure": "a guess, made by putting other elements into another crystal's structure, and relaxing or resizing it with learned potentials"}, "ground_state": {"method": "r²SCAN", "program": "dft", "energy_above_hull_meV_per_atom": 0, "magnetic_order": "ferromagnetic", "kind_of_order_is_decided_in_this_method": false}, "notes_on_the_results": {"notes": ["In 10²¹ V/m², Vzz comes out as −6.1 (asymmetry 0.18) at Yb. That isn't given as a value, since the f shell may be partly filled, and this calculation can't be relied on for which of its orbitals are filled.", "Where the asymmetry is near 1, Vzz's sign and axis say little.", "The remaining notes are on the crystal's structure and ground state.", "The magnetic order is undecided, since the lowest states are too close to rank with confidence."]}, "run_times": {"this_property": ["r²SCAN single point with electric field gradients (24 atoms, 144 k-points, spin-polarised): 4.2 min on 16 vCPUs (Intel Xeon)."]}}